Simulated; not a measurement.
{"formula": "CdFeTeO6", "space_group": "P4_2nm", "property": "band gap", "method": {"name": "HSE06, without phonons or spin–orbit coupling", "program": "dft", "known_error": "In our tests on 44 magnetic insulators of 3d metals, HSE06 missed the measured gap, mostly an edge of absorption, by 0.7 eV on average, and was usually too wide."}, "notes": ["Whether the gap is direct is judged in the zone of the magnetic cell, which is twice as large as the crystal's primitive cell and folds its bands.", "HSE06 can hold up moments and open a false gap in a compound that is really a metal, as many with one d electron or a mixed valence are.", "HSE06 with spin–orbit coupling isn't set up here for magnets.", "Spin–orbit coupling, which is left out, may change this gap.", "The remaining notes are on the crystal's structure and ground state.", "r²SCAN+U can choose the wrong magnetic order, or give one to a crystal that really has none."], "caution": "The crystal's structure or ground state is in some doubt; see the notes after the results.", "structure": {"cell": {"a": 4.754, "c": 9.417}, "sites": [["Cd", "2a", 0, 0, 0], ["Fe", "2a", 0, 0, 0.3295], ["Te", "2a", 0, 0, 0.6676], ["O", "4c", 0.1743, 0.1743, 0.5018], ["O", "4c", 0.2014, 0.2014, 0.8106], ["O", "4c", 0.2124, 0.2124, 0.1792]], "relaxed_in": "r²SCAN+U (U = 2.5 eV on Fe)", "starting_structure": "a calculated one from the Alexandria database"}, "values": {"band_gap_eV": 0.54, "gap_type": "indirect", "least_direct_gap_eV": 0.59, "band_gap_with_spin_orbit_eV": null, "sizes_of_the_largest_moments_within_atomic_spheres_μB": {"Fe": 3.91, "O": 0.21}}, "ground_state": {"method": "r²SCAN+U", "program": "dft", "energy_above_hull_meV_per_atom": 141, "band_gap_eV": 0.0, "band_gap_with_spin_orbit_eV": 0.0, "magnetic_order": "antiferromagnetic", "kind_of_order_is_decided_in_this_method": false}, "notes_on_the_results": {"notes": ["The structure was relaxed as a metal's, since r²SCAN+U leaves it no gap.", "The remaining notes are on the crystal's structure and ground state.", "The magnetic order is undecided, since the lowest states are too close to rank with confidence.", "The crystal comes out as a metal with its U, which suits insulators: a U favours moments, and an order of charges or orbitals that would open a gap can be missed."]}, "run_times": {"this_property": ["HSE06 single point with band energies, 3 runs (36 atoms, 32 k-points, spin-polarised): from 93 s (bands at 6 k-points) to 3.3 min (bands at 4 k-points) on 32 vCPUs, summing to 7.3 min.", "PBEsol+U single point, 2 runs (36 atoms, 9 k-points, spin-polarised): 18 to 19 s each on 4 vCPUs (Intel Xeon).", "PBEsol+U search for the lowest filling of the orbitals (36 atoms, 9 k-points, spin-polarised, light settings): 43 s on 4 vCPUs (Intel Xeon).", "Together these used 4.0 vCPU-hours."]}}